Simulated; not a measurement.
{"material": "amorphous SiO₂/largely crystalline HfO₂ with an oxide layer of 50% Po and 50% Y, at 3.6×10¹⁴ cations/cm²", "family": "thinner and thicker dipole layers between amorphous silica and largely crystalline hafnia", "design": {"dopant": "Y", "codopant": "Po", "share": 50, "cations": 4}, "added_cations_1e14_per_cm2": {"Po": 1.81, "Y": 1.81}, "method": "Learned potentials made this structure. NEP89 quenched the two films, and PET-MAD relaxed them, and then, with every mass set to 25 u, melted the middle of the stack at 5000 K, held it at 3200 K for 4.5 ps, cooled it to 1400 K in 9 ps and then to 100 K, and relaxed it. r²SCAN at 500 eV (PAW, Γ point, dipole correction) then relaxed it for up to 12 steps, towards 0.12 eV/Å. Atoms tagged 0 stayed where the potentials put them, and those tagged 2 moved as one body. The undoped stacks' and crystalline oxides' values were calculated beforehand in the DFT code, with the same PAW files. A threshold shift is the vacuum step of a blank, which is the same stack with a layer of HfO₂, less this stack's. The blank's layer has as many cations as this one. What HSE06 adds to the blank is taken from a blank with eight. No cell was tested for whether bonds still join the silica to the hafnia.", "check_against_measurements": "At this dose the method failed its check. With La, Al and Y, mean shifts from the blank were 0.165 V off, where predicting no shift gives 0.166, though the three came out in the measured order. From the stack with no layer, which wasn't the check's zero, they were 0.05 V off. The measured values were interpolated or scaled from other doses, and the other elements and quantities are unchecked at this one. No measured shift was compared for Po. Measured with Y alone, in other stacks: −0.14 V for 0.1 nm of its oxide, and −0.22 V for 0.7 nm (Zheng et al., IEEE Transactions on Electron Devices, 2022).", "limits": "There is no silicon channel, gate metal or fixed charge, and the layer was put at the interface by hand. The potentials have no explicit long-range electrostatics. PET-MAD's energies favour large dipoles more than r²SCAN's do, so it probably exaggerates differences between layers. The slab's free faces can set its gap. The melt's height is fixed by an assumed volume for each oxide, which the added thickness mostly repeats.", "note": "This is one small glass. Its step scatters from glass to glass by 0.6 to 1.2 V, depending on the layer, so only the mean of many is a prediction. A state's shares are as the DFT code divides it among the atoms, and another division would give other shares.", "zero_of_the_shifts": "The blank only adds HfO₂ to HfO₂, which should shift nothing, yet its vacuum step lies 0.21 ± 0.05 V from that of the stack with no layer, for an unknown cause. So the zero of these shifts is unsure by about that much, and those from the blank were mostly more negative than the measured ones.", "threshold_shift_of_all_cells_V": {"mean": -0.517, "standard_error": 0.073, "cells": 127, "mean_from_the_stack_with_no_layer": -0.297}, "r2SCAN": {"vacuum_step_hafnia_less_silica_eV": -0.61, "slab_gap_eV": 1.799, "highest_filled_state_shares": {"O": 0.95, "Si": 0.0, "Hf": 0.05, "Po": 0.0, "Y": 0.0}, "lowest_empty_state_shares": {"O": 0.43, "Si": 0.02, "Hf": 0.01, "Po": 0.53, "Y": 0.01}, "threshold_shift_V": -0.933, "largest_force_left_eV_per_angstrom": 0.099, "dopants": {"Po": {"effective_coordination_number": 3.29, "oxygen_bond_angstrom": 2.053, "share_of_its_oxygens_on_Si": 0.62, "share_of_its_oxygens_on_Hf": 0.38}, "Y": {"effective_coordination_number": 5.37, "oxygen_bond_angstrom": 2.259, "share_of_its_oxygens_on_Si": 0.55, "share_of_its_oxygens_on_Hf": 0.45}}, "Si_O_Si_bridges": 39, "oxygens_on_one_Si": 18, "O_O_bonds": 0}, "structure_from_the_learned_potentials": {"cell_angstrom": [10.5, 10.5, 28.0], "elements": "O Si Si Si O O O Si O O O O O O O Si O O Si Si O O Si O O Si O O Si O Si O Si O Si O O O Si O O O O O Si Si O O O Si O O O O Si O O Si O O O O O Si O Si O Si Si Si O O O O O Hf O Hf O O Hf Hf Hf Hf Hf O O O Hf O O O O Hf O Hf O O O O O O O O O O O O O Hf O Hf Hf O Hf Hf O O O O Hf Hf O O O Hf O O Hf O Hf Hf Hf O O O Hf O O O O Hf O O Po O Po O O Y O O Y O O", "tags": "11101010011010101100010010001110100001111110111101101010100001010011101011112111111121212122222122121222122212212221111121112221112222112212212111111111111", "positions_angstrom": [[6.47, 8.503, 13.263], [5.996, 9.801, 10.196], [10.12, 8.93, 15.478], [6.634, 8.382, 7.432], [5.71, 9.075, 16.277], [3.826, 2.789, 8.747], [7.058, 10.298, 11.317], [9.465, 2.589, 8.2], [0.504, 2.255, 7.736], [8.299, 6.136, 13.336], [0.73, 5.572, 9.953], [0.215, 10.23, 7.694], [4.952, 8.916, 11.143], [9.564, 5.928, 6.013], [5.165, 0.56, 9.599], [0.152, 10.073, 6.058], [0.925, 3.158, 11.211], [5.845, 2.933, 10.489], [8.408, 1.641, 5.763], [4.251, 2.934, 7.208], [5.741, 6.997, 7.434], [4.325, 6.935, 12.712], [5.97, 5.375, 7.355], [7.142, 5.053, 6.291], [7.407, 4.813, 11.372], [5.689, 0.572, 6.025], [8.088, 7.968, 6.889], [10.138, 7.206, 8.323], [0.088, 1.806, 10.781], [4.806, 4.379, 12.901], [6.107, 4.502, 10.316], [8.391, 1.663, 7.398], [4.077, 5.489, 12.049], [6.766, 9.087, 8.874], [2.854, 0.858, 6.071], [1.548, 0.157, 5.399], [4.211, 0.313, 5.355], [1.135, 0.902, 9.906], [10.427, 7.012, 9.868], [4.142, 3.526, 15.255], [4.837, 5.47, 10.6], [4.687, 5.143, 18.073], [2.469, 5.221, 11.891], [4.683, 4.481, 6.908], [8.668, 5.809, 11.808], [4.861, 8.462, 12.724], [10.245, 5.185, 12.271], [9.378, 2.319, 9.808], [3.076, 2.492, 6.146], [2.72, 4.255, 15.635], [8.946, 6.725, 10.551], [6.43, 4.784, 8.791], [0.656, 8.141, 10.733], [9.149, 4.119, 7.804], [5.095, 2.21, 15.103], [2.651, 0.53, 7.681], [2.219, 10.25, 12.401], [9.586, 7.378, 6.79], [9.504, 0.503, 5.365], [8.792, 3.213, 5.364], [6.974, 1.133, 5.175], [3.567, 1.936, 11.259], [6.045, 9.573, 6.52], [4.565, 2.012, 10.025], [5.433, 1.809, 7.062], [8.686, 4.574, 6.31], [10.244, 0.897, 12.034], [7.622, 9.716, 12.751], [1.081, 4.75, 11.278], [1.196, 0.878, 8.315], [4.43, 1.195, 13.985], [10.424, 8.464, 5.892], [8.282, 2.343, 19.218], [2.922, 5.79, 16.047], [0.862, 10.401, 18.438], [9.767, 3.488, 18.637], [10.106, 1.31, 21.01], [3.274, 6.656, 17.885], [3.051, 0.72, 17.539], [10.007, 2.445, 16.951], [6.562, 8.907, 18.476], [1.177, 1.211, 16.886], [10.357, 8.73, 18.631], [6.689, 5.09, 17.466], [6.606, 5.089, 22.399], [2.072, 5.344, 18.665], [4.857, 9.041, 22.763], [2.204, 3.247, 16.812], [4.857, 7.673, 21.293], [10.107, 0.026, 15.888], [3.102, 3.839, 20.813], [6.606, 6.557, 21.004], [10.109, 3.839, 20.816], [10.105, 5.088, 22.402], [3.104, 1.31, 21.008], [3.944, 10.095, 15.743], [4.853, 3.792, 22.763], [1.358, 9.038, 22.765], [8.655, 4.987, 18.043], [10.105, 6.558, 21.008], [3.156, 8.65, 17.026], [1.358, 3.791, 22.775], [1.355, 0.981, 22.825], [8.356, 0.984, 22.824], [7.512, 0.09, 17.679], [8.352, 6.236, 22.822], [6.613, 3.837, 20.816], [4.857, 0.982, 22.817], [9.002, 3.643, 14.485], [4.856, 2.423, 21.292], [6.613, 9.086, 20.81], [3.042, 3.632, 18.708], [1.355, 7.673, 21.29], [1.355, 6.234, 22.822], [8.356, 7.675, 21.291], [6.809, 7.708, 15.426], [6.828, 3.093, 17.149], [2.169, 0.669, 15.169], [1.517, 4.166, 14.468], [4.747, 2.574, 19.194], [10.106, 10.335, 22.396], [3.182, 9.68, 18.782], [6.85, 7.164, 17.408], [5.139, 10.39, 18.877], [3.108, 6.559, 21.008], [6.608, 10.338, 22.395], [10.108, 9.087, 20.809], [4.639, 7.87, 19.075], [6.358, 1.603, 18.413], [8.427, 8.238, 19.161], [1.355, 2.426, 21.299], [8.358, 2.427, 21.297], [3.105, 10.334, 22.394], [8.361, 3.793, 22.774], [0.487, 8.644, 14.142], [5.242, 1.201, 16.36], [3.105, 5.087, 22.4], [6.61, 1.309, 21.005], [6.563, 5.635, 15.486], [4.858, 6.235, 22.825], [8.359, 9.041, 22.766], [0.366, 9.401, 12.283], [3.105, 9.086, 20.808], [1.607, 7.91, 19.158], [2.589, 1.552, 13.08], [8.586, 8.387, 15.293], [10.173, 5.197, 14.553], [4.101, 9.107, 13.981], [6.564, 2.558, 14.59], [6.755, 4.422, 13.706], [7.778, 0.253, 13.94], [8.949, 8.923, 12.362], [8.253, 1.39, 15.707], [1.275, 2.653, 19.14], [0.107, 8.081, 16.77]]}, "structure_after_r2SCAN": {"cell_angstrom": [10.5, 10.5, 28.0], "elements": "O Si Si Si O O O Si O O O O O O O Si O O Si Si O O Si O O Si O O Si O Si O Si O Si O O O Si O O O O O Si Si O O O Si O O O O Si O O Si O O O O O Si O Si O Si Si Si O O O O O Hf O Hf O O Hf Hf Hf Hf Hf O O O Hf O O O O Hf O Hf O O O O O O O O O O O O O Hf O Hf Hf O Hf Hf O O O O Hf Hf O O O Hf O O Hf O Hf Hf Hf O O O Hf O O O O Hf O O Po O Po O O Y O O Y O O", "tags": "11101010011010101100010010001110100001111110111101101010100001010011101011112111111121212122222122121222122212212221111121112221112222112212212111111111111", "positions_angstrom": [[6.393, 8.388, 13.168], [5.94, 9.768, 10.167], [9.979, 8.723, 15.397], [6.634, 8.382, 7.432], [5.574, 8.901, 16.154], [3.826, 2.789, 8.747], [6.954, 10.281, 11.319], [9.465, 2.589, 8.2], [0.504, 2.255, 7.736], [8.238, 6.039, 13.324], [0.694, 5.451, 9.918], [0.215, 10.23, 7.694], [4.898, 8.829, 11.057], [9.564, 5.928, 6.013], [5.096, 0.51, 9.567], [0.152, 10.073, 6.058], [0.866, 3.068, 11.256], [5.839, 2.858, 10.452], [8.408, 1.641, 5.763], [4.251, 2.934, 7.208], [5.741, 6.997, 7.434], [4.279, 6.829, 12.633], [5.97, 5.375, 7.355], [7.142, 5.053, 6.291], [7.371, 4.742, 11.335], [5.689, 0.572, 6.025], [8.088, 7.968, 6.889], [10.138, 7.206, 8.323], [0.036, 1.732, 10.783], [4.792, 4.277, 12.828], [6.072, 4.434, 10.292], [8.391, 1.663, 7.398], [4.028, 5.378, 11.999], [6.766, 9.087, 8.874], [2.854, 0.858, 6.071], [1.548, 0.157, 5.399], [4.211, 0.313, 5.355], [1.107, 0.867, 9.9], [10.407, 6.899, 9.849], [4.004, 3.328, 15.099], [4.765, 5.361, 10.542], [4.497, 4.972, 17.952], [2.416, 5.127, 11.89], [4.683, 4.481, 6.908], [8.619, 5.742, 11.796], [4.788, 8.358, 12.63], [10.199, 5.117, 12.25], [9.355, 2.287, 9.799], [3.076, 2.492, 6.146], [2.602, 4.064, 15.506], [8.923, 6.613, 10.512], [6.43, 4.784, 8.791], [0.651, 8.001, 10.733], [9.149, 4.119, 7.804], [4.996, 2.038, 14.981], [2.651, 0.53, 7.681], [2.154, 10.1, 12.292], [9.586, 7.378, 6.79], [9.504, 0.503, 5.365], [8.792, 3.213, 5.364], [6.974, 1.133, 5.175], [3.508, 1.898, 11.225], [6.045, 9.573, 6.52], [4.527, 1.967, 10.013], [5.433, 1.809, 7.062], [8.686, 4.574, 6.31], [10.193, 0.794, 12.017], [7.545, 9.598, 12.692], [1.031, 4.659, 11.269], [1.196, 0.878, 8.315], [4.347, 1.031, 13.849], [10.424, 8.464, 5.892], [8.111, 2.178, 19.078], [2.764, 5.606, 15.903], [0.71, 10.209, 18.322], [9.602, 3.316, 18.518], [9.907, 1.135, 20.876], [3.081, 6.48, 17.761], [2.893, 0.544, 17.422], [9.864, 2.287, 16.815], [6.376, 8.726, 18.359], [1.027, 1.038, 16.782], [10.174, 8.554, 18.512], [6.518, 4.907, 17.35], [6.407, 4.914, 22.264], [1.867, 5.162, 18.502], [4.659, 8.866, 22.629], [2.073, 3.064, 16.677], [4.659, 7.498, 21.158], [9.984, -0.188, 15.82], [2.903, 3.664, 20.679], [6.407, 6.382, 20.87], [9.911, 3.664, 20.682], [9.907, 4.913, 22.267], [2.905, 1.135, 20.873], [3.819, 9.918, 15.664], [4.654, 3.617, 22.629], [1.16, 8.863, 22.63], [8.504, 4.801, 17.86], [9.906, 6.383, 20.874], [2.992, 8.476, 16.891], [1.159, 3.616, 22.641], [1.156, 0.806, 22.691], [8.157, 0.809, 22.69], [7.343, -0.078, 17.579], [8.153, 6.061, 22.688], [6.414, 3.662, 20.681], [4.658, 0.807, 22.683], [8.943, 3.507, 14.348], [4.658, 2.248, 21.158], [6.415, 8.911, 20.675], [2.866, 3.463, 18.586], [1.156, 7.498, 21.156], [1.156, 6.059, 22.688], [8.158, 7.5, 21.156], [6.664, 7.514, 15.315], [6.632, 2.918, 17.043], [2.045, 0.537, 15.037], [1.387, 3.965, 14.346], [4.559, 2.398, 19.064], [9.907, 10.16, 22.262], [2.982, 9.496, 18.669], [6.646, 6.976, 17.289], [4.95, 10.206, 18.735], [2.909, 6.384, 20.874], [6.41, 10.163, 22.26], [9.909, 8.912, 20.674], [4.437, 7.694, 18.944], [6.17, 1.431, 18.32], [8.237, 8.057, 19.018], [1.156, 2.25, 21.165], [8.159, 2.252, 21.163], [2.906, 10.159, 22.26], [8.162, 3.618, 22.64], [0.345, 8.444, 14.053], [5.089, 1.035, 16.248], [2.906, 4.912, 22.265], [6.411, 1.134, 20.871], [6.437, 5.44, 15.377], [4.659, 6.06, 22.691], [8.161, 8.866, 22.632], [0.292, 9.271, 12.235], [2.906, 8.911, 20.674], [1.428, 7.731, 19.02], [2.512, 1.38, 13.007], [8.447, 8.182, 15.208], [10.111, 5.024, 14.514], [4.0, 8.986, 13.868], [6.475, 2.369, 14.495], [6.746, 4.232, 13.625], [7.729, 0.072, 13.919], [8.858, 8.82, 12.22], [8.115, 1.203, 15.694], [1.098, 2.467, 18.992], [-0.034, 7.846, 16.665]]}, "run_times": ["melt and quench of 2 cells with the learned potential PET-MAD, 64 runs (155 atoms): 2,011 to 4,575 s each on 4 vCPUs (AMD EPYC, Intel Xeon).", "r²SCAN relaxation, 128 runs (155 atoms): 317 to 1,698 s each on 16 vCPUs (AMD EPYC, Intel Xeon).", "HSE06 single point, 4 runs (155 atoms): 602 to 861 s each on 16 vCPUs (AMD EPYC)."]}